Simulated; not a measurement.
{"formula": "Nd3IrO7", "space_group": "P2_1/c", "property": "effective masses", "method": {"name": "r²SCAN without spin–orbit coupling or phonons, as the bare bands' conductivity masses, averaged over each edge's carriers at 300 K", "program": "Our DFT code and BoltzTraP2 26.3.1"}, "notes": ["A carrier's mass is the harmonic mean over directions.", "The distance to the next band is the least at one k-point, among the states within 0.1 eV of the edge.", "A density-of-states mass is that of one band with both spins which would hold as many carriers.", "Spin–orbit coupling on its heavy atoms can change the masses markedly.", "Real 4f levels, which are left out, can lie within the gap, and then take the place of a band edge.", "The moments are held in their order, which a real crystal may have lost at 300 K. Another order, even of nearly the same energy, can halve or double a heavy mass.", "Coordinates of k are in the reciprocal axes of the conventional cell.", "The remaining notes are on the crystal's structure and ground state.", "Nd is calculated as trivalent, with its 4f electrons held in the core, so their moment and levels are left out. Its PAW file is pslibrary's, regenerated with an added f projector that was set by agreement with VASP.", "With spin–orbit coupling a gap in r²SCAN is usually too narrow, so it needn't be nearer the real one than the gap without.", "The ground state's values with spin–orbit coupling are our DFT code's without it, plus the changes that VASP finds in r²SCAN, since our DFT code can't add it with our PAW files that hold 4f electrons in the core.", "The magnetic orders were compared without spin–orbit coupling, which is strong on Ir, and can change which is lowest.", "r²SCAN can choose the wrong magnetic order, or give one to a crystal that really has none."], "caution": "Some of these results are doubtful; see the notes after them.", "structure": {"cell": {"a": 6.646, "b": 7.492, "c": 13.227, "beta": 110.95}, "sites": [["Nd", "4e", 0.0282, 0.2446, 0.2915], ["Nd", "4e", 0.4117, 0.7413, 0.485], ["Nd", "4e", 0.4695, 0.0008, 0.745], ["Ir", "2a", 0, 0, 0], ["Ir", "2c", 0, 0, 0.5], ["O", "4e", 0.0213, 0.5473, 0.3627], ["O", "4e", 0.0809, 0.0408, 0.661], ["O", "4e", 0.0909, 0.7497, 0.549], ["O", "4e", 0.2935, 0.0411, 0.5158], ["O", "4e", 0.326, 0.0397, 0.054], ["O", "4e", 0.3381, 0.7248, 0.8017], ["O", "4e", 0.3927, 0.236, 0.3299]], "relaxed_in": "r²SCAN", "starting_structure": "a calculated one from the Materials Project"}, "values": {"electron_mass_mₑ": 7.2, "electron_masses_by_direction_mₑ": {"along b": 3.8, "at 14° from c": 9.1, "at 14° from the normal to the bc plane": 24}, "electron_density_of_states_mass_mₑ": 9.8, "effective_density_of_conduction_states_at_300_K_per_cm3": 7.7e+20, "conduction_bottom_at": "near k = (0.5, 0.35, 0)", "distance_to_the_next_conduction_band_of_its_spin_eV": 0.0, "distance_to_the_conduction_bottom_of_the_other_spin_eV": 0.02, "hole_mass_mₑ": 5.4, "hole_masses_by_direction_mₑ": {"along b": 3.5, "at 6° from c": 4.8, "at 6° from the normal to the bc plane": 14}, "hole_density_of_states_mass_mₑ": 7.6, "effective_density_of_valence_states_at_300_K_per_cm3": 5.3e+20, "valence_top_at": "zone-boundary point k = (0.5, 0, 0)", "distance_to_the_next_valence_band_of_its_spin_eV": 0.0, "distance_to_the_valence_top_of_the_other_spin_eV": 0.0}, "ground_state": {"method": "r²SCAN", "program": "our DFT code", "energy_above_hull_meV_per_atom": 0, "magnetic_order_without_4f_moments": "ferrimagnetic"}, "notes_on_the_results": {"notes": ["HSE06 puts the conduction bottom at Γ, so the electrons' masses may differ from these.", "The gap of these bands, 0.65 eV, is well under HSE06's, 1.85, so their edges may be other states than the real ones, or have other shapes.", "The remaining notes are on the crystal's structure and ground state.", "Its opposed Ir moments are equal, as in an antiferromagnet, and it counts as ferrimagnetic only because no symmetry relates their sites.", "The ground state's band edges weren't searched for again with spin–orbit coupling, so its gap with that may be too wide.", "Without a U, the gap in r²SCAN of a compound with moments on an open d shell can be several times too narrow.", "By the formula's charges, its Ir has four 5d electrons, and in an octahedron spin–orbit coupling usually leaves such an ion with no moment (J = 0). So the real crystal may well have no moments on Ir, and no order of them. In our tests K₂OsBr₆ and Ba₂YIrO₆ kept their moments even with the coupling, though both are really non-magnetic (Warzanowski et al., doi:10.1103/PhysRevB.108.125120, 2023; and Hammerath et al., arXiv:1707.06027, 2017)."], "on_the_method": {"known_error": "We have no test on magnets or on bands as narrow as its electrons' and holes', whose masses depend strongly on the functional, and whose real carriers often hop as small polarons."}}, "run_times": {"this_property": ["Our DFT code, r²SCAN single point with band energies, 8 runs (44 atoms, 72 k-points, spin-polarised): from 50 s (bands at 2 k-points) to 3.5 min (bands at 255 k-points) on 16 vCPUs (AMD EPYC), summing to 19 min.", "BoltzTraP2, band interpolation and Boltzmann transport (44 atoms, 20 bands, 473 irreducible k-points): 6 s on 4 vCPUs (AMD EPYC).", "Together these used 5.1 vCPU-hours."]}}